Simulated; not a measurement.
{"formula": "C6H12O2", "space_group": "P-1", "property": "point defect", "of": {"defect": "Cl on O's site", "site": ["O", "2i", 0.3732, 0.1954, 0.4923]}, "method": {"name": "HSE06 supercell at one k-point, with the atoms held where r²SCAN+rVV10 left them after a search in PBEsol, and corrected for its size", "program": "VASP 6.6.1, with our DFT code for the band gap and the permittivities, and pydefect 0.10.1 for the correction"}, "notes": ["Charges from +1 to −1 were calculated, in a supercell of 120 atoms whose images lie 9.3 Å apart. There, at one mean-value k-point, away from Γ, VASP relaxed eleven defect structures with PBEsol, and then, with r²SCAN+rVV10, the best at each charge that the defect held. A relaxation stops, often at its first step in the second functional, once it is predicted to gain under 4 meV more in the first or 8 meV in the second, and that gain is counted. One that runs out of steps may have up to 50 meV left. The size correction (after Kumagai and Oba) uses a static permittivity of 2.5 to 2.9 by axis. Of two sites it is on the one that is lowest at a charge of +1, by 0.25 eV in PBEsol. Its other charges were started only there, and on another site its levels may differ.", "Only the nearest neighbours are listed, so longer bonds may be left out.", "The remaining notes are on the crystal's structure and ground state.", "In a crystal of molecules, the gap in r²SCAN+rVV10 was typically 35 to 45% narrower than by G₀W₀ in our tests."], "caution": "Some of these results are doubtful; see the notes after them.", "structure": {"cell": {"a": 4.697, "b": 7.407, "c": 9.674, "alpha": 100.47, "beta": 95.2, "gamma": 98.62}, "sites": [["C", "2i", 0.0385, 0.3184, 0.1473], ["C", "2i", 0.0726, 0.5388, 0.7459], ["C", "2i", 0.1604, 0.5754, 0.3672], ["C", "2i", 0.2009, 0.7831, 0.9696], ["C", "2i", 0.2587, 0.064, 0.6949], ["C", "2i", 0.4275, 0.1916, 0.617], ["H", "2i", 0.0715, 0.6615, 0.451], ["H", "2i", 0.1267, 0.8893, 0.0451], ["H", "2i", 0.0375, 0.0189, 0.6427], ["H", "2i", 0.1287, 0.2196, 0.2031], ["H", "2i", 0.1777, 0.4454, 0.8015], ["H", "2i", 0.2404, 0.61, 0.6933], ["H", "2i", 0.2183, 0.3886, 0.1014], ["H", "2i", 0.2626, 0.1288, 0.8057], ["H", "2i", 0.2816, 0.686, 0.0297], ["H", "2i", 0.2912, 0.487, 0.4146], ["H", "2i", 0.3842, 0.8516, 0.9255], ["H", "2i", 0.3632, 0.9411, 0.6905], ["O", "2i", 0.3467, 0.6984, 0.2997], ["O", "2i", 0.3732, 0.1954, 0.4923]], "relaxed_in": "r²SCAN+rVV10", "starting_structure": "a measured one from the Crystallography Open Database"}, "values": {"host_band_gap_eV": 7.12, "stable_charges": [1, 0, -1], "transition_levels": [{"charges": "+1/0", "above_valence_band_eV": 2.88, "below_conduction_band_eV": 4.25}, {"charges": "0/-1", "above_valence_band_eV": 5.62, "below_conduction_band_eV": 1.5}]}, "ground_state": {"method": "r²SCAN+rVV10", "program": "our DFT code", "energy_above_hull_meV_per_atom": 97, "magnetic_order": "none"}, "notes_on_the_results": {"notes": ["VASP then ran HSE06 on three of the defect's structures and on the perfect cell, with the atoms held. Those are the states that were stable in r²SCAN or might become so, and the hybrid hasn't tested any other charge. The valence-band top is the perfect cell's highest level, moved by r²SCAN's step from its k-point to the true top, and the gap of 7.1 eV is HSE06's by our DFT code.", "As the Fermi level rises through the gap, the defect's charge goes from +1 to 0, then −1. (+1/0) lies 2.88 eV above the valence-band top and 4.25 eV below the conduction-band bottom. (0/−1) lies 5.62 eV above the valence-band top and 1.50 eV below the conduction-band bottom.", "Counting from the valence-band top, the study from r²SCAN+rVV10's energies, in the same gap, has (+1/0) at 2.81 eV; (0/−1) at 5.46 eV.", "At a charge of +1, it has 1 C at 1.68 Å, where O had 1 C at 1.22 Å, and lies 0.3 Å off the site. At a charge of 0, with one unpaired electron and 66% of the atoms' spin on one C, it has 1 C at 1.77 Å, where O had 1 C at 1.22 Å, and lies 0.3 Å off the site. At a charge of −1, it has 6 H at 2.32 to 2.72 Å and 1 C at 2.56 Å, where O had 1 C at 1.22 Å and 4 H at 2.41 to 2.54 Å, and lies 0.6 Å off the site, and 3 H atoms have moved 0.8 to 1.1 Å off their sites.", "HSE06 often makes so wide a gap too narrow, by a few tenths of an eV or, in the widest, by over 2 eV, so levels may lie further from one edge or both than is given, and one just inside the true gap may be missed.", "The remaining notes are on the crystal's structure and ground state.", "Its volume ends 8% smaller than in the measured structure from which it began. The calculation leaves out thermal and zero-point expansion.", "Another structure of this formula, a measured one (COD 4502413) in space group P2_1/c, made of separate C₆H₁₂O₂ molecules whose atoms are bonded differently, lies 6 meV per atom below the crystal."], "on_the_method": {"known_error": "Twenty donors' levels were 0.13 eV from measured ones on average, but the eight deeper than 0.1 eV were 0.3 off and the worst 1.2."}}, "run_times": {"this_property": ["Our DFT code, r²SCAN single point, 2 runs (40 atoms): 5 s (30 k-points) and 6 s (140 k-points) on 16 vCPUs (AMD EPYC).", "Our DFT code, r²SCAN single point with band energies, 3 runs (40 atoms): from 8 s (30 k-points, bands at 138 k-points) to 11 s (72 k-points, bands at 4 k-points) on 16 vCPUs, summing to 27 s.", "Our DFT code, HSE06 single point with band energies (40 atoms, 20 k-points, bands at 4 k-points): 3.4 min on 16 vCPUs (Intel Xeon).", "Our DFT code, r²SCAN DFPT Γ-point phonons, permittivity and Born charges with their ground state (40 atoms, 30 k-points, further k-points of its own for the field's response): 73 s on 16 vCPUs (Intel Xeon).", "pydefect, finite-size charge corrections, 12 runs: 2 to 3 s each on 4 vCPUs, summing to 26 s.", "Its runs, timed or not, include those on the perfect crystal, and the semilocal search for the defect's structures."]}}